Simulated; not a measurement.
{"formula": "V2Si2O7", "space_group": "Fd-3m", "property": "effective masses", "method": {"name": "r²SCAN+U without spin–orbit coupling or phonons, as the bare bands' conductivity masses, averaged over each edge's carriers at 300 K", "program": "The DFT code and BoltzTraP2 26.3.1"}, "notes": ["The distance to the next band is the least at one k-point, among the states within 0.1 eV of the edge.", "A density-of-states mass is that of one band with both spins which would hold as many carriers.", "The moments are held in their order, which a real crystal may have lost at 300 K. Another order, even of nearly the same energy, can halve or double a heavy mass.", "These masses can depend strongly on the U, and with the same U two codes differed by a quarter in one of our tests. Real carriers in such a crystal may hop as small polarons, which are left out.", "Coordinates of k are in the reciprocal axes of the conventional cell.", "The remaining notes are on the crystal's structure and ground state.", "In our tests on oxides, the gap in r²SCAN with a U missed measured ones by 0.5 eV on average, and was about as often too wide as too narrow.", "r²SCAN+U can choose the wrong magnetic order, or give one to a crystal that really has none."], "caution": "Some of these results are doubtful; see the notes after them.", "structure": {"origin_choice": 2, "cell": {"a": 9.124}, "sites": [["V", "16c", 0, 0, 0], ["Si", "16d", 0.5, 0.5, 0.5], ["O", "8a", 0.125, 0.125, 0.125], ["O", "48f", 0.4226, 0.125, 0.125]], "relaxed_in": "r²SCAN+U (U = 1 eV on V)", "starting_structure": "a calculated one from the Alexandria database"}, "values": {"electron_mass_mₑ": 2.4, "electron_density_of_states_mass_mₑ": 4.4, "effective_density_of_conduction_states_at_300_K_per_cm3": 2.3e+20, "conduction_bottom_at": "near k = (0.94, 0, 0)", "distance_to_the_next_conduction_band_of_its_spin_eV": 0.0, "distance_to_the_conduction_bottom_of_the_other_spin_eV": 1.09, "hole_mass_mₑ": 3.1, "hole_density_of_states_mass_mₑ": 6.1, "effective_density_of_valence_states_at_300_K_per_cm3": 3.8e+20, "valence_top_at": "near k = (0.94, 0, 0)", "distance_to_the_next_valence_band_of_its_spin_eV": 0.0, "distance_to_the_valence_top_of_the_other_spin_eV": 1.28}, "ground_state": {"method": "r²SCAN+U", "program": "dft", "energy_above_hull_meV_per_atom": 75, "magnetic_order": "ferromagnetic"}, "notes_on_the_results": {"notes": ["Two bands of one spin meet at the valence top.", "The gap of these bands, 2.10 eV, is well under HSE06's, 3.64, but HSE06 can overstate the gaps of such compounds, so either may be the nearer.", "The remaining notes are on the crystal's structure and ground state.", "Another structure of this formula, one from the Materials Project in space group P-1, lies 30 meV per atom below the crystal."], "on_the_method": {"known_error": "We have no test on magnets or on bands as narrow as its holes', whose masses depend strongly on the functional and the U, and whose real carriers often hop as small polarons."}}, "run_times": {"this_property": ["r²SCAN+U single point with band energies, 6 runs (22 atoms, 6×6×6 k-mesh, spin-polarised): from 8 s (bands at 20 k-points) to 45 s (bands at 320 k-points) on 16 vCPUs (AMD EPYC), summing to 2.3 min.", "BoltzTraP2, band interpolation and Boltzmann transport (22 atoms, 14 bands, 218 irreducible k-points): 21 s on 4 vCPUs (Intel Xeon).", "Together these used 38 vCPU-minutes."]}}